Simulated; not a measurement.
{"formula": "FeP2O7", "space_group": "Cc", "property": "relaxed structure and formation energy", "method": {"name": "r²SCAN+U (U = 2.5 eV on Fe)", "program": "dft", "known_error": "On oxides and halides with a U in our tests, it missed measured formation enthalpies by 0.03 eV per atom and volumes by 1% on average. Its competing phases and elements may have used any of our builds. Put on one zero, their energies agreed within 0.13 meV per atom in nine of ten, but about one magnetic run in fifty ended in another state."}, "notes": ["The hull is built from a list of measured and predicted phases of these elements, in the same method. Most of those were relaxed by a learned potential and then loosely by DFT, which in a few left the potential's cell as it was.", "The energies of the metals with a U, and of O₂, F₂ and Cl₂, each have a shift that is fitted to measured formation enthalpies.", "A label such as P1 counts that element's sites, in the structure's order.", "The formation energy is relative to Fe's fitted energy, black P (measured enthalpies usually start from red P or else from white P, which lies higher) and O₂'s fitted energy.", "Its gap is called direct or indirect in the zone of the magnetic cell, which is twice as large as the crystal's primitive cell and folds its bands.", "In our tests on oxides, the gap in r²SCAN with a U missed measured ones by 0.5 eV on average, and was about as often too wide as too narrow.", "r²SCAN+U can choose the wrong magnetic order, or give one to a crystal that really has none."], "caution": "Some of these results are doubtful; see the notes after them.", "structure": {"cell": {"a": 6.949, "b": 8.19, "c": 9.553, "beta": 108.17}, "sites": [["Fe", "4a", 0, 0.1805, 0], ["P", "4a", 0.1351, 0.4717, 0.2422], ["P", "4a", 0.2423, -0.0022, 0.3084], ["O", "4a", 0.0761, 0.0382, 0.167], ["O", "4a", 0.168, 0.3527, 0.1307], ["O", "4a", 0.1788, 0.1417, 0.8898], ["O", "4a", 0.1147, 0.3618, 0.6637], ["O", "4a", 0.2935, 0.4761, 0.3909], ["O", "4a", 0.318, 0.1442, 0.4058], ["O", "4a", 0.4254, 0.0801, 0.7634]], "relaxed_in": "r²SCAN+U (U = 2.5 eV on Fe)", "before_relaxation": {"source": "a calculated one from the Alexandria database", "space_group": "Cc", "cell": {"a": 6.781, "b": 8.864, "c": 9.104, "beta": 96.97}, "sites": [["Fe", "4a", 0, 0.1706, 0], ["P", "4a", 0.2015, 0.469, 0.1953], ["P", "4a", 0.2925, 0.0256, 0.3058], ["O", "4a", 0.1343, 0.074, 0.181], ["O", "4a", 0.2085, 0.3329, 0.0906], ["O", "4a", 0.2223, 0.1117, 0.8855], ["O", "4a", 0.2485, 0.3861, 0.6154], ["O", "4a", 0.3283, 0.449, 0.3429], ["O", "4a", 0.3589, 0.1541, 0.4106], ["O", "4a", 0.4741, 0.0291, 0.7246]]}}, "values": {"formation_energy_eV_per_atom": -2.017, "energy_above_hull_meV_per_atom": 139, "band_gap_eV": 0.91, "gap_is_direct": false, "least_direct_gap_eV": 0.94, "density_g_per_cm3": 2.95, "volume_Å3_per_atom": 12.91, "magnetic_order": "antiferromagnetic", "kind_of_order_is_decided_in_this_method": true, "net_moment_μB_per_formula_unit": 0.0, "dimensions_of_bonding": 3, "is_polar": true, "nearest_neighbours_Å": {"P–O": 1.5, "Fe–O": 1.89}, "neighbours": {"Fe": "5 O at 1.89 to 2.00 Å", "P1 and P2": "4 O at 1.50 to 1.60 Å", "O1, O2, O3, O5 and O6": "1 P at 1.50 to 1.52 Å and 1 Fe at 1.89 to 2.00 Å (P–O–Fe 133 to 158°)", "O4": "1 P at 1.54 Å", "O7": "2 P at 1.59 and 1.60 Å (140° apart)"}, "lowest_mixture_of_other_formulas": [{"formula": "Fe4(P2O7)3", "space_group": "P2_1/c", "share_of_atoms": 0.517, "formation_energy_eV_per_atom": -2.243, "structure_is_from": "the Materials Project"}, {"formula": "FeP3O9", "space_group": "Cc", "share_of_atoms": 0.433, "formation_energy_eV_per_atom": -2.302, "structure_is_from": "the Materials Project"}, {"formula": "O2", "share_of_atoms": 0.05}], "energy_above_that_mixture_meV_per_atom": 139}, "notes_on_the_results": {"notes": ["DFT reaches this structure both by itself and after a learned potential has taken the relaxation's first steps. No distortion of lower symmetry was looked for, except any that an order of spins or orbitals brings, so the crystal may be unstable against one.", "The crystal's relaxation moved far from the starting structure.", "Through its 5 O, Fe shares corners with 5 P. Through its 4 O, P1 shares corners with 2 Fe and 1 P (P–O–P 140°). Through its 4 O, P2 shares corners with 3 Fe and 1 P (P–O–P 140°).", "Another structure of this formula, one from the Materials Project in space group P2_1/c, lies 41 meV per atom below the crystal. That structure has a formation energy of −2.059 eV per atom and 13.4 Å³ per atom, and is listed with 40 atoms in its primitive cell. On its own mesh of k-points, that structure's gap is 0.2 eV in r²SCAN+U (a full calculation may find another magnetic order, and a gap that differs by about 1 eV).", "Occupations of the d shells' natural orbitals, out of 1 for each spin, with U = 2.5 eV on Fe: Fe, majority 0.99 × 4, 0.98 and minority 0.22, 0.18, 0.13, 0.10, 0.09."]}, "run_times": {"relaxation_and_ground_state": ["The learned potential PET-OMat, first guess at the structure, which DFT may not use (20 atoms): 12 s on 4 vCPUs (Intel Xeon).", "r²SCAN+U single point, 15 runs (20 atoms): from 18 s (45 k-points, light settings) to 71 s (45 k-points, spin-polarised) on 4 vCPUs (Intel Xeon), summing to 9.4 min.", "r²SCAN+U single point, 37 runs (spin-polarised): from 11 s (20 atoms, 45 k-points, light settings) to 87 s (40 atoms, 72 k-points) on 16 vCPUs, summing to 16 min.", "r²SCAN+U relaxation, 9 runs (spin-polarised): from 15 s (20 atoms, 45 k-points, 2 steps) to 2.5 min (40 atoms, 48 k-points, 9 steps) on 16 vCPUs (Intel Xeon), summing to 12 min.", "r²SCAN+U search for the lowest filling of the orbitals (20 atoms, 12 k-points, spin-polarised, light settings): 88 s on 4 vCPUs (Intel Xeon).", "r²SCAN+U single point with band energies, 2 runs (40 atoms, 72 k-points, spin-polarised): 1.9 min (bands at 36 k-points) and 2.6 min (bands at 102 k-points) on 16 vCPUs (Intel Xeon).", "Together these used 9.3 vCPU-hours."]}}